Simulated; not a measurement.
{"fragment": "cyclo[CH2CH2CH2CHCH]", "formula": "C5H8", "face": "hexagonal MoSi₂(10-11)", "about": "Part of a network of reactions for the thermal atomic layer deposition of MoSi2 on itself. The slab was cut from the crystal at rev-vdW-DF2's lattice (a = 4.612, c = 6.600 Å), and is 6.8 Å thick, with its lowest 45% of atoms held and Si outermost. In rev-vdW-DF2 it had the lowest surface energy, by only 0.7%, of 24 endings of 6 low-index faces that aren't polar, each in its smallest cell, at chemical potentials midway between those of the film's equilibria with its two neighbouring solids. In rev-vdW-DF2's tests of this slab with Cl, CO and an adatom, a finer k-mesh than the energies' moved an energy of adsorption by up to 0.02 eV (1.5%), a wider cell (where the site was the same) by 0.02 eV (1.3%), and more held layers by 0.03 eV (2.0%), where the percentages are of those energies' mean size. The solid MoSi2 of a cycle's reactions is the usual form, against which this one's static energy is +0.028 eV an atom in rev-vdW-DF2. The film is taken to be this form of the crystal, though it may grow in another, or be amorphous.", "method": "Plane-wave PAW DFT. rev-vdW-DF2 made the structures and vibrations, from starts that learned potentials proposed, and r²SCAN+rVV10, optB88-vdW and RPBE are single points on those structures. optB88-vdW is close kin to rev-vdW-DF2, so their agreement shows little, and RPBE has no dispersion, so it binds large fragments too weakly. A star marks what is adsorbed. Each fragment is alone in its cell on a clean face, where a film that grows is crowded and rough. Energies are electronic, with no zero-point energy unless they say so. The slab is Mo18Si42, with its lowest 27 atoms held, in a cell of 1.07 nm² by 25 Å, with a dipole correction. Its k-mesh is 2×2 shifted for structures and 3×3 for energies, which are extrapolated from a Gaussian smearing of 0.2 eV. Each energy had a search for lower electronic states. rev-vdW-DF2's also tested for a magnet, and the other methods have spin only where it found one. Free molecules and solids were relaxed in rev-vdW-DF2 too, in cells and meshes of their own, and each method has one cutoff for them and the slab. Atoms count as bonded within 1.22 times the sum of their covalent radii plus 0.1 Å, and hollows of different stacking aren't told apart. Wavenumbers are with the slab held still, so by the reduced mass the stretch of a bond to one of its atoms is too low, by up to about half where that atom is much the lighter.", "search": "The learned potential PET-MAD relaxed 112 starts, which were made by docking it at random sites. It then tried 96 changes to the lowest. Another learned potential relaxed 144 more starts. DFT relaxed 5 of the proposed structures.", "known_errors": ["Against 9 binding energies of H, O and small molecules on Ru, Rh and Ir, derived from measurements, the mean absolute error was 0.33 eV (29% of the mean size) in rev-vdW-DF2, 0.49 (43%) in r²SCAN+rVV10, 0.33 (29%) in optB88-vdW and 0.29 (25%) in RPBE. In rev-vdW-DF2, all of them were too strong. RPBE's error is mostly that of NH₃ and two alkanes, which it binds too weakly or not at all. In rev-vdW-DF2, 7 differences between them of over 0.2 eV (0.61 on average) were 25% off, and 100% had the right sign. So rev-vdW-DF2 missed our pass mark (0.2 eV and 25%, with differences under 50% off and 85% right in sign). Trends between faces are barely tested. No measured case had a halogen, a precursor or a large ligand, or was on Mo or a compound.", "A random 75 early fragments were searched again, about three times as hard and from another seed. In rev-vdW-DF2 that found a state over 0.1 eV lower (3% of a mean formation energy) in 6 of them, by at most 0.8 eV. The larger ones among them had had about 50 to 65 starts on PET-MAD, where later ones have 112."], "adsorption_energy_eV": {"reaction": "cyclo[CH2CH2CH2CHCH](g) → cyclo[CH2CH2CH2CHCH]*", "rev-vdW-DF2": -1.47, "r²SCAN+rVV10": -1.68, "optB88-vdW": -1.45, "RPBE": -0.52, "range": "1.16 eV, 91% of their mean size (0.23 eV without RPBE)", "signs": "agree"}, "formation_energy_eV": {"reaction": "5 CH4(g) → cyclo[CH2CH2CH2CHCH]* + 6 H2(g)", "rev-vdW-DF2": 3.34, "r²SCAN+rVV10": 3.75, "optB88-vdW": 3.35, "RPBE": 4.85, "range": "1.51 eV, 40% of their mean size (0.41 eV without RPBE)", "signs": "agree"}, "desorption": {"about": "Whole, by detailed balance with an ideal gas, assuming that every collision sticks with no barrier, on 15 sites a nm². It may react sooner. The adsorbate's atoms vibrate harmonically on a rigid slab, with imaginary modes and those under 50 cm⁻¹ raised to that, which understates the entropy of what is loosely bound.", "°C": [200, 300, 400], "rev-vdW-DF2_zero_point_change_on_adsorbing_eV": 0.05, "free_energy_of_adsorption_at_10_Pa_eV": {"rev-vdW-DF2": [-0.07, 0.21, 0.49], "r²SCAN+rVV10": [-0.28, 0.0, 0.28], "optB88-vdW": [-0.06, 0.22, 0.5]}, "log10_rate_constant_per_s": {"rev-vdW-DF2": [3.2, 5.8, 7.6], "r²SCAN+rVV10": [1.0, 3.9, 6.0], "optB88-vdW": [3.4, 5.9, 7.7], "range": [2.4, 2.0, 1.7]}, "unbound_at_this_structure_or_too_weakly_bound_for_a_rate_in": ["RPBE"]}, "in_rev-vdW-DF2": {"bonded": "C to 1 Si (×2)", "bonds_to_the_slab_Å": {"C1–Si(s)": [1.94], "C3–Si(s)": [1.92]}, "own_bonds_Å": {"C1–C3": 1.56, "C3–C5": 1.54, "C5–C8": 1.53, "C1–C11": 1.55, "C8–C11": 1.53}, "bader_charge_e": -1.13, "bader_charges_e": {"C1": -0.6, "C3": -0.63, "C5": 0.04, "C8": 0.04, "C11": 0.04}, "work_function_eV": {"clean": 5.07, "with_it": 4.43}, "largest_move_of_a_slab_atom_Å": 0.27, "wavenumbers_cm-1": "50 73 137 170 247 286 442 548 554 671 827 846 862 891 906 987 1010 1019 1041 1048 1132 1164 1176 1219 1227 1271 1288 1294 1428 1430 1443 2914 2921 2928 2938 2950 2964 2968 2994", "poses_and_their_eV_above_it_on_the_structures_mesh": [["C to 1 Si (×2)", 0.0], ["C to 1 Si (×2)", 0.03], ["C to 1 Si (×2)", 0.05]], "structure_Å": "C1 0.00 0.00 1.78; H2 -0.23 -0.99 2.20; C3 -1.29 0.87 1.72; H4 -2.19 0.27 1.91; C5 -1.09 1.98 2.77; H6 -1.44 1.61 3.75; H7 -1.65 2.90 2.55; C8 0.43 2.19 2.80; H9 0.78 2.72 3.70; H10 0.73 2.80 1.93; C11 1.00 0.77 2.67; H12 2.03 0.78 2.26; H13 1.05 0.30 3.66; Si(s) 0.62 -0.41 -0.02; Si(s) -1.52 1.54 -0.07"}, "run_times": ["a search for a fragment's poses with the learned potential PET-MAD (73 atoms): 549 s on 16 vCPUs (Intel Xeon).", "relaxations with a learned potential, and not DFT (73 atoms): 19 s on one shared H100.", "rev-vdW-DF2 relaxation of a slab, 6 runs (60 to 73 atoms): 35 to 238 s each on 16 vCPUs (AMD EPYC, Intel Xeon).", "rev-vdW-DF2 single point on a slab, with a search for lower electronic states, 3 runs (60 to 73 atoms): 21 to 159 s each on 16 vCPUs (AMD EPYC, Intel Xeon).", "r²SCAN+rVV10 single point on a slab, with a search for lower electronic states, 2 runs (60 to 73 atoms): 62 to 94 s each on 16 vCPUs (AMD EPYC, Intel Xeon).", "optB88-vdW single point on a slab, with a search for lower electronic states, 2 runs (60 to 73 atoms): 28 to 38 s each on 16 vCPUs (AMD EPYC, Intel Xeon).", "RPBE single point on a slab, with a search for lower electronic states, 2 runs (60 to 73 atoms): 27 to 33 s each on 16 vCPUs (AMD EPYC, Intel Xeon).", "rev-vdW-DF2 force constants of an adsorbate by finite differences in the DFT code, 3 runs (73 atoms): 437 to 867 s each on 16 vCPUs (Intel Xeon)."]}